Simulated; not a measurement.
{"material": "amorphous Si₈₄Ge₁₆ oxide", "family": "silicate glasses and oxynitrides", "design": {"base": "Si", "second": "Ge", "second_percent": 16, "third": null, "third_percent": 0, "fourth": null, "fourth_percent": 0, "nitrogen": 0}, "nominal_atomic_percent": {"Ge": 5.33, "O": 66.67, "Si": 28.0}, "method": "One cell of this glass, which learned potentials quenched from the melt and DFT then relaxed. One cell's values scatter about the glass's. Springs kept the hot anions from pairing. So fast a quench leaves more disorder than a real glass has, and the composition may really crystallise or unmix. VASP then calculated the cells in r²SCAN+rVV10 at one k-point, without spin. A cell counts as relaxed if no force is over 0.15 eV/Å. A learned potential proposes how the ions follow a strain or a field, and directions in which it slides are pinned. That can leave one cell's modulus a fifth too high. The moduli are Voigt's averages, an upper bound. Neighbours are counted within 1.32 times the cation's usual distance to its three nearest anions, and their means are over the cations. The mean bond length averages each kind of bond's median. The formation energy is from the elements' crystals and molecules, whose runs had their own cutoff and k-meshes, with no correction. The electrons' responses are plain r²SCAN's. The spectrum is of independent electrons on a finer mesh, with the empty bands raised by HSE06's shift. Tauc's line is fitted where α is 30,000 to 100,000 per cm, and no gap is given where it ends well below the cells' lowest transitions. The index is at 633 nm, from ε∞ in a finite field, with that spectrum's dispersion.", "check_against_measurements": {"summary": "Against measurements on dense films and bulk glasses of oxides and oxynitrides, this method's mean error, and its root-mean-square error in a change, were: density 1% low and 5% (45 cases); Young's modulus 18% low and 21% (29 cases); index 1% high and 3% (34 cases); dielectric constant κ 3% low and 37% (76 cases); Tauc gap 13% low and 23% (31 cases, and 1 with no value). Over amorphous materials of all sorts, they were 1% high and 2% for 50 bond lengths, and 1% high and 13% for 53 coordination numbers. No formation energy or thermal conductivity was compared.", "properties": {"density": {"bar": "met", "least_change_taken_as_resolved": "12%"}, "Young's modulus": {"bar": "missed, with an error in a change of 21% (23% among films), against a bar of 11% and 64% for predicting no change", "least_change_taken_as_resolved": "26%"}, "refractive index": {"bar": "missed, with an error in a change of 4.1% among films, against a bar of 3.5% and 19% for predicting no change", "least_change_taken_as_resolved": "7%"}, "dielectric constant κ": {"bar": "missed, with an error in a change of 37% (45% among films), against a bar of 15% and 90% for predicting no change", "least_change_taken_as_resolved": "57%"}, "Tauc gap": {"bar": "missed, with an error in a change of 23%, against a bar of 9% and 39% for predicting no change", "least_change_taken_as_resolved": "26%"}, "mean bond length": {"bar": "missed, with an error in a change of 2.7% among films, against a bar of 2% and 22% for predicting no change", "least_change_taken_as_resolved": "4%"}, "mean coordination number": {"bar": "missed, with an error in a change of 13% (15% among films), against a bar of 10% and 69% for predicting no change", "least_change_taken_as_resolved": "17%"}}}, "atoms_in_the_cell": {"Ge": 6, "O": 68, "Si": 28}, "density_g_per_cm3": 2.677, "youngs_modulus_gpa": 69.924, "mean_coordination": 4.0, "mean_bond_length_angstrom": 1.648, "formation_energy_ev_per_atom": -2.708, "static_dielectric_constant": 4.531, "refractive_index": 1.526, "tauc_gap_ev": 6.702, "bulk_modulus_gpa": 45.078, "shear_modulus_gpa": 28.162, "electronic_dielectric_constant": 2.302, "hse06_gap_between_levels_at_gamma_ev": 6.224, "failures": [], "structure_from_the_learned_potential": {"cubic_cell_side_angstrom": 11.288, "positions_angstrom": {"Ge": [[7.973, 3.875, 3.867], [1.65, 6.26, 1.674], [10.633, 10.561, 0.086], [2.127, 11.196, 3.671], [7.374, 9.672, 3.929], [3.901, 9.575, 10.614]], "O": [[5.348, 10.522, 10.872], [10.973, 8.168, 3.51], [9.062, 8.123, 1.703], [1.819, 3.53, 4.912], [9.555, 6.447, 4.876], [4.401, 8.714, 3.389], [9.601, 3.99, 3.185], [3.897, 8.776, 9.063], [6.946, 3.21, 2.603], [3.85, 3.851, 10.499], [6.713, 1.47, 0.639], [2.628, 6.03, 0.28], [11.207, 8.046, 6.164], [11.274, 6.678, 1.326], [8.928, 2.759, 0.943], [8.146, 7.619, 8.677], [4.25, 8.624, 6.136], [0.11, 3.178, 1.329], [3.919, 8.566, 0.733], [0.758, 6.014, 4.681], [3.66, 6.084, 9.081], [9.948, 0.995, 5.528], [8.979, 1.12, 9.428], [1.706, 6.543, 7.232], [2.299, 10.284, 10.464], [10.694, 6.677, 8.436], [8.961, 10.454, 4.006], [9.675, 8.468, 10.18], [11.153, 10.645, 9.704], [3.161, 4.362, 7.113], [11.183, 0.831, 0.585], [3.533, 1.719, 8.781], [5.891, 7.993, 7.838], [8.917, 10.512, 0.475], [2.591, 10.313, 2.233], [1.852, 2.213, 10.82], [4.425, 3.318, 5.159], [1.684, 4.783, 9.33], [9.962, 1.421, 2.947], [3.371, 5.658, 4.834], [7.785, 1.006, 7.114], [8.908, 5.796, 10.332], [4.512, 10.742, 7.573], [5.348, 5.619, 6.633], [9.839, 2.651, 7.445], [0.054, 9.353, 1.144], [10.808, 2.844, 9.994], [7.277, 5.428, 4.198], [6.334, 1.089, 9.372], [8.086, 2.921, 5.334], [4.295, 1.485, 11.222], [1.072, 8.718, 8.511], [7.767, 10.212, 8.833], [7.692, 6.382, 6.629], [6.934, 4.172, 0.04], [1.899, 11.114, 7.983], [8.299, 3.594, 9.194], [7.015, 9.681, 2.215], [0.405, 11.044, 3.984], [6.581, 5.562, 8.988], [1.954, 4.891, 2.679], [2.23, 7.667, 2.511], [2.788, 1.528, 3.674], [3.119, 10.438, 4.894], [7.26, 8.683, 11.045], [7.481, 8.063, 4.567], [3.02, 1.429, 6.287], [5.936, 10.28, 4.763]], "Si": [[7.681, 0.537, 8.665], [7.323, 2.92, 1.042], [0.332, 2.265, 11.272], [8.901, 1.926, 6.325], [10.03, 2.824, 2.134], [7.974, 6.615, 5.07], [3.035, 2.429, 5.022], [7.622, 4.811, 9.985], [5.7, 0.816, 10.851], [6.399, 6.446, 7.61], [4.205, 4.768, 5.917], [3.339, 2.33, 10.267], [2.506, 5.454, 8.072], [10.966, 7.191, 4.796], [9.547, 2.594, 9.043], [10.671, 8.087, 1.915], [0.502, 7.547, 7.589], [9.482, 6.998, 9.423], [1.312, 10.179, 9.157], [1.962, 5.031, 4.296], [3.296, 8.833, 2.203], [4.455, 9.522, 4.795], [8.107, 8.905, 9.676], [3.292, 0.59, 7.634], [8.062, 9.239, 1.07], [10.153, 0.301, 4.093], [4.66, 9.054, 7.655], [2.992, 5.188, 10.283]]}}, "structure_relaxed_by_dft": {"cubic_cell_side_angstrom": 11.274, "positions_angstrom": {"Ge": [[7.964, 3.872, 3.865], [1.632, 6.255, 1.671], [10.606, 10.553, 0.078], [2.127, 11.182, 3.656], [7.351, 9.67, 3.93], [3.894, 9.559, 10.603]], "O": [[5.353, 10.494, 10.849], [10.958, 8.168, 3.51], [9.034, 8.125, 1.713], [1.829, 3.525, 4.906], [9.54, 6.436, 4.858], [4.394, 8.687, 3.391], [9.591, 4.002, 3.184], [3.882, 8.755, 9.052], [6.938, 3.191, 2.608], [3.848, 3.839, 10.506], [6.711, 1.46, 0.639], [2.597, 6.031, 0.267], [11.188, 8.037, 6.163], [11.24, 6.673, 1.323], [8.918, 2.769, 0.94], [8.143, 7.598, 8.663], [4.225, 8.6, 6.139], [0.116, 3.186, 1.332], [3.916, 8.542, 0.731], [0.758, 6.006, 4.677], [3.672, 6.068, 9.071], [9.942, 0.988, 5.523], [8.97, 1.119, 9.426], [1.722, 6.542, 7.226], [2.298, 10.283, 10.448], [10.692, 6.658, 8.432], [8.942, 10.446, 3.987], [9.669, 8.455, 10.172], [11.132, 10.648, 9.68], [3.172, 4.357, 7.094], [11.154, 0.836, 0.588], [3.539, 1.715, 8.776], [5.9, 8.002, 7.827], [8.884, 10.5, 0.461], [2.606, 10.305, 2.217], [1.851, 2.197, 10.807], [4.443, 3.322, 5.138], [1.69, 4.765, 9.31], [9.938, 1.432, 2.946], [3.375, 5.657, 4.819], [7.784, 1.005, 7.106], [8.899, 5.783, 10.331], [4.516, 10.728, 7.569], [5.347, 5.631, 6.626], [9.839, 2.65, 7.439], [0.045, 9.349, 1.14], [10.797, 2.852, 9.988], [7.256, 5.423, 4.187], [6.324, 1.089, 9.361], [8.08, 2.919, 5.331], [4.288, 1.462, 11.219], [1.069, 8.706, 8.514], [7.755, 10.197, 8.824], [7.693, 6.369, 6.619], [6.913, 4.159, 0.041], [1.902, 11.101, 7.961], [8.289, 3.59, 9.185], [6.981, 9.684, 2.214], [0.404, 11.032, 3.962], [6.574, 5.557, 8.982], [1.949, 4.883, 2.67], [2.212, 7.663, 2.51], [2.809, 1.525, 3.66], [3.096, 10.41, 4.891], [7.243, 8.656, 11.028], [7.459, 8.058, 4.564], [3.039, 1.433, 6.273], [5.913, 10.268, 4.776]], "Si": [[7.672, 0.536, 8.655], [7.312, 2.911, 1.043], [0.334, 2.265, 11.264], [8.902, 1.924, 6.319], [10.019, 2.832, 2.134], [7.961, 6.61, 5.057], [3.052, 2.428, 5.007], [7.61, 4.803, 9.981], [5.698, 0.803, 10.841], [6.406, 6.451, 7.608], [4.218, 4.77, 5.9], [3.339, 2.317, 10.265], [2.515, 5.444, 8.058], [10.95, 7.184, 4.79], [9.541, 2.592, 9.037], [10.645, 8.086, 1.917], [0.509, 7.538, 7.584], [9.48, 6.982, 9.419], [1.308, 10.175, 9.141], [1.962, 5.028, 4.288], [3.293, 8.816, 2.2], [4.438, 9.498, 4.796], [8.095, 8.887, 9.663], [3.296, 0.594, 7.622], [8.028, 9.233, 1.071], [10.139, 0.303, 4.08], [4.65, 9.043, 7.649], [2.993, 5.177, 10.273]]}}, "run_times": ["melt and quench on the learned potential PET-MAD-S 1.6 (with VASP's single points, to correct its pressure), 6 runs (99 to 102 atoms): 7,041 to 9,775 s each on 4 vCPUs (AMD EPYC).", "r²SCAN+rVV10 relaxation in VASP, 6 runs (99 to 102 atoms): 420 to 980 s each on 16 vCPUs (AMD EPYC).", "r²SCAN response to a field in VASP, 4 runs (99 to 102 atoms): 1,135 to 1,893 s each on 16 vCPUs (AMD EPYC, Intel Xeon).", "r²SCAN+rVV10 force constants in VASP, 4 runs (99 to 102 atoms): 643 to 1,640 s each on 16 vCPUs (AMD EPYC, Intel Xeon).", "r²SCAN+rVV10 elastic constants in VASP, 6 runs (99 to 102 atoms): 1,588 to 2,518 s each on 16 vCPUs (AMD EPYC).", "HSE06 levels in VASP, 4 runs (99 to 102 atoms): 159 to 382 s each on 16 vCPUs (AMD EPYC).", "r²SCAN optical spectrum in VASP, 4 runs (99 to 102 atoms): 483 to 1,256 s each on 16 vCPUs (AMD EPYC, Intel Xeon).", "r²SCAN response to a field in VASP (again, by damped steps, as the Born charges had missed their sum rule), 2 runs (99 atoms): 1,747 to 2,409 s each on 16 vCPUs (AMD EPYC, Intel Xeon)."]}